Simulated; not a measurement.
{"formula": "Ba2Pd3ZnSn4", "space_group": "P-4m2", "property": "Bader charges", "method": {"name": "r²SCAN, with Bader's analysis of the density", "program": "our DFT code", "known_error": "In our tests on over 100 crystals, our DFT code's and VASP's mean charges of an element differed by 0.01 e in the median, and by about 0.3 e at most, in perchlorates, where our DFT code's match a calculation with all the electrons."}, "notes": ["Sites are numbered by element in the order of the structure's list, and are given only where an element's atoms differ by 0.05 e or more.", "A Bader charge is not an oxidation state: in a salt it's usually smaller, and in an alloy it also counts how the atoms share the space.", "Our own script averages the atoms' charges, and gives any maximum of the density on a bond between two like atoms of a non-metal or metalloid to those atoms.", "Electrons between the atoms, as in an electride, count as an atom's unless the density has a maximum there.", "The values leave out spin–orbit coupling."], "values": {"mean_charges_e": {"Ba": 1.27, "Pd": -0.85, "Zn": -0.06, "Sn": 0.02}, "charges_of_unlike_sites_e": {"Pd1": -0.74, "Pd2": -0.91, "Sn1": 0.19, "Sn2": 0.18, "Sn3": -0.15}, "mean_basin_volumes_Å3": {"Ba": 26.4, "Pd": 24.3, "Zn": 18.8, "Sn": 25.5}}, "structure": {"cell": {"a": 4.73, "c": 11.019}, "sites": [["Ba", "2g", 0, 0.5, 0.2458], ["Pd", "1a", 0, 0, 0], ["Pd", "2g", 0, 0.5, 0.6246], ["Zn", "1b", 0.5, 0.5, 0], ["Sn", "1c", 0.5, 0.5, 0.5], ["Sn", "1d", 0, 0, 0.5], ["Sn", "2g", 0, 0.5, 0.8734]], "relaxed_in": "r²SCAN", "starting_structure": "a calculated one from the Alexandria database"}, "ground_state": {"method": "r²SCAN", "program": "our DFT code", "energy_above_hull_meV_per_atom": 40, "magnetic_order": "none"}, "run_times": {"this_property": ["Our DFT code, r²SCAN single point with Bader charges (10 atoms, 384 k-points): 43 s on 4 vCPUs (AMD EPYC)."]}}